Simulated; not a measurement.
{"formula": "Mn3Co3Si2", "space_group": "R3m", "property": "optical response and colour of a metal", "method": {"name": "r²SCAN", "program": "dft", "known_error": "In our tests on 21 metals, its reflectance near 633 nm missed the measured one by 4 percentage points in the median, but by 19 to 28 in copper, TiN and AuAl₂, and in an earlier test by 38 in VN."}, "notes": ["The spectrum is that of independent particles, without local fields or spin–orbit coupling. The free electrons' damping isn't calculated, but taken as 0.1 eV. The transitions between bands are smeared by 0.1 eV, and their lifetimes, which would smooth peaks and dips, are left out.", "A reflectance is a flat surface's at normal incidence, and the colour is that of its mirror reflection in daylight. They and ε are means over polarisations. The film is free-standing and has that mean ε, and the sunlight is AM1.5G. The sphere is far smaller than the wavelength, and a value for a range is a mean over photon energy. The dip is the lowest clear local minimum from 390 to 750 nm, and its place is only rough.", "These are the figures of the magnetic order that is given, and can change much with that order. The plasma energy and colour can be far off if the moments are false.", "The lowest plasmon is taken as the first energy at which ε₁ rises through zero with an ε₂ under 2, or under 5 if that zero is sharp. The strongest peak of energy loss can lie far higher. Over 8 eV ε₁ often grazes zero, so the plasmon can be many eV wide, and another zero could have counted. Its energy hasn't been tested against measurement.", "The remaining notes are on the crystal's structure and ground state.", "r²SCAN puts the magnetic metals Cr, Fe and Co too low in energy beside many of their compounds, so one that has been made can seem unstable, most of all where that element is among its competing phases.", "r²SCAN can give a metal moments that are too large, or that the real one lacks, and can choose the wrong order.", "r²SCAN's large moments on Mn made several metals' volumes over 5% too large in our tests."], "values": {"unscreened_plasma_energy_of_free_electrons_eV": 2.83, "least_unscreened_plasma_energy_over_polarisations_eV": 2.09, "polarisation_of_plasmon_and_onset": "across c", "lowest_plasmon_eV": 21.0, "interband_onset_eV": null, "reflectance_percent": {"450 nm": 46, "550 nm": 53, "633 nm": 48, "650 nm": 49}, "permittivity_at_633_nm": {"ε1": 12, "ε2": 19}, "dip_in_reflectance": {"wavelength_nm": 460, "reflectance_percent": 45}, "interband_ε2": {"0.5 eV": 30, "0.75 eV": 28, "1 eV": 20, "1.25 eV": 18, "1.5 eV": 19, "2 eV": 19, "3 eV": 21, "5 eV": 10}, "colour_CIELAB": {"L*": 76, "a*": -4, "b*": 4, "C*": 5}, "sunlight_absorbed_by_an_opaque_piece_percent": 50, "daylight_through_a_10_nm_film_percent": 20, "width_of_hyperbolic_range_eV": 0.0, "absorption_of_a_small_sphere_in_water_um2_per_um3": {"400 to 700 nm": 9.5, "700 to 1350 nm": 4.4}, "mean_interband_ε2_from_800_to_2500_nm": 22}, "structure": {"cell": {"a": 3.99, "c": 19.508}, "sites": [["Mn", "3a", 0, 0, 0], ["Mn", "3a", 0, 0, 0.1271], ["Mn", "3a", 0, 0, 0.5027], ["Co", "3a", 0, 0, 0.3778], ["Co", "3a", 0, 0, 0.6255], ["Co", "3a", 0, 0, 0.8748], ["Si", "3a", 0, 0, 0.254], ["Si", "3a", 0, 0, 0.748]], "relaxed_in": "r²SCAN", "starting_structure": "a guess, made by putting other elements into another crystal's structure, and relaxing or resizing it with learned potentials"}, "ground_state": {"method": "r²SCAN", "program": "dft", "energy_above_hull_meV_per_atom": 23, "magnetic_order": "ferrimagnetic"}, "notes_on_the_results": {"notes": ["The free electrons' plasma energy is 2.83 eV (3.1 across c and 2.1 along c). The plasmon is given for light polarised across c, where the crystal conducts best. That polarisation's ε₁ first rises through zero at 0.64 eV, but with an ε₂ of 22 that is too damped to count as a plasmon. The lowest zero that is sharp, or has little loss, is the plasmon at 21.00 eV.", "Up to 8 eV, the mean ε₂ of the transitions between bands has local peaks of 24 at 2.2 eV and 23 at 3.3 eV. For light polarised across c, the ε₂ of the transitions between bands is already over 1 at 0.3 eV, the lowest energy that is looked at, so no onset is given. A clear window, in which it stays under 1 just above the plasmon, is looked for only where the plasmon lies under 5 eV.", "Between 0.5 and 5 eV, a small sphere of it in water absorbs with its most prominent peak at 2.60 eV, where its cross-section for each volume is 13 μm² per μm³ and ε is 5.1 + 16i for the polarisation that absorbs most. By 5 eV that cross-section has risen further, to 47. The sphere's plasmon needs ε₁ near −3.5 and a small ε₂.", "From 5.79 eV to 6.29 eV, ε₁ is negative for one polarisation and positive for another, and that is the widest of several such stretches. But to count as hyperbolic it has to be larger in size than ε₂ in both, and no such range is 0.05 eV wide. Within that stretch it comes nearest at 6.04 eV, where ε is 0.22 + 7.9i across c and −0.21 + 7.8i along c."]}, "run_times": {"this_property": ["r²SCAN single point with independent-particle optics (8 atoms, 1,323 k-points, 60 empty bands, spin-polarised): 8.3 min on 16 vCPUs (AMD EPYC)."]}}